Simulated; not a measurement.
{"series": "Hyperfine couplings: added H atoms in amorphous In–Ga–Zn oxides with In:Ga = 1:3", "what_changes": "Zn's share of the cations, and the rate of cooling where the members' names differ in it", "about": "These values are gathered from the members' own records, and the series may have further members that aren't given here. A pair of members is compared in the methods that have both. The methods disagree on it if two put it in opposite orders, each by more than any stated margin, and it's otherwise too close to tell if one is within that margin. Signs are counted likewise. A percentage is null where the mean size is within the margin. Agreement between methods doesn't show that they're right.", "quantities": [{"quantity": "the mean over a film of the standard deviation of the whole ESR pattern at charge 0 (with a neutral H atom or a hole on O), in mT", "methods_and_checks": ["Plane-wave PAW DFT in VASP 6.6.1, with the potentials In_d, Ga_d_GW, Zn, O and H, at 450 eV, in a periodic amorphous cell of about 72 metal atoms, made self-consistent at the one k-point (¼, ¼, ¼). Each run begins with a rough one in PBEsol, which in a charged cell gives a BRMIX warning, as it starts from neutral atoms. Every run is a single point at a structure that r²SCAN relaxed in our DFT code, in a cell that a learned potential had quenched. A defect's structure is a minimum from a search about one site. It needn't be the lowest there, nor its charge the stable one. The cell has one defect for about 100 O, and a uniform background cancels any charge. Its O are matched to the perfect film's by the least movement, which also names any vacant site, and a distance from the defect is from the nearest of that site and its H. r²SCAN and LAK are meta-GGAs, and HSE06 is a screened hybrid. A hyperfine coupling, as ESR or ENDOR sees it, is between the cell's one unpaired electron and a nucleus, with the atoms at rest, scalar relativity and no spin–orbit coupling. It has an isotropic (Fermi contact) part and a dipolar one, and its principal values include both. The core's polarisation is included for O, and left out for the metals. The nuclear g-factors are 5.586 for ¹H, −0.758 for ¹⁷O, 1.231 for ¹¹⁵In, 1.344 for ⁶⁹Ga and 0.350 for ⁶⁷Zn, from PySCF's table. An atom's spin is that within its own sphere, so the atoms' spins add up to less than one, and H's small sphere holds only about 37% of a neutral H atom's. The spread is the share of the atoms over which the spin lies, by the participation ratio of their spins' sizes. The pattern's standard deviation is that in field of all the ESR lines together, resolved splittings included, from the couplings of all the cell's In, Ga and H, taken as those isotopes, over all directions, at a g of 2 and in a much greater field. It isn't one line's width, and where one nucleus gives most of it, ESR may see separate lines. In, Ga and Zn count as bonded to O within 2.65, 2.35 and 2.5 Å, and to H within 2.45, 2.2 and 2.25, and H to O within 1.3. Such a form is almost never the stable one, and many sites have none. Of about 2,100, 99% lay over the mean of the two neighbouring charges in HSE06, and a neutral H atom by 1.7 to 3.2 eV. In eight small radicals in r²SCAN, each element's largest principal values were on average within 3% of those of PySCF with all electrons. In another, whose spin lies in a p orbital of O, r²SCAN's isotropic part there was 50% too large, and HSE06's 4%. At a Zn with spin in its d shell, the core's term that is left out can exceed the isotropic coupling. In six defects' cells in r²SCAN, four k-points moved the largest isotropic coupling by at most 3%, though in three the gap closed, so a larger cell, which wasn't tried, might not hold the electron so. LAK's and HSE06's values are at r²SCAN's structure, and would differ at their own. No second code has repeated a film. Against the largest principal values at ten nuclei, of interstitial Zn in ZnSe, H in CaF₂, muonium in MgO and the radicals ZnH, GaO and InO, HSE06's median miss was 5%, with eight within 30%, which passes our bars of 15% and three quarters. r²SCAN's was 5%, and LAK's 6%. But the only Ga and In among them, in GaO and InO, were 46 and 68% too small in HSE06, 30 and 44% in r²SCAN, and 10 and 12% in LAK. We found no measured coupling of a vacancy, or in a film. Sites with no such form, which can be most of them, give no value. Two sites that lead to one form count once, and a quantity is over those that have it in all its methods. The methods share their atoms, so they can agree on a difference that is only the sample's scatter."], "members": [{"member": "In:Ga:Zn = 1:3:2, cooled at 10 K/ps", "note": "Over 9 values, with a standard error of about 3.2. In 5, the form relaxes to another structure in HSE06, and ionises.", "r²SCAN": 20.3, "LAK": 19.9, "HSE06": 21.7}, {"member": "In:Ga:Zn = 1:3:6, cooled at 10 K/ps", "note": "Over 11 values, with a standard error of about 1.6. In 7, the form relaxes to another structure in HSE06, and ionises. In 3, the form relaxes to another structure in HSE06.", "r²SCAN": 14.8, "LAK": 14.7, "HSE06": 16.7}], "agreement": {"margin": 4.6, "all methods": {"on_each_member's_sign": {"agree": 2, "disagree": 0}, "on_each_pair's_order": {"agree": 1, "disagree": 0}}, "LAK against r²SCAN": {"on_each_member's_sign": {"agree": 2, "disagree": 0}, "on_each_pair's_order": {"agree": 1, "disagree": 0}, "mean_difference": -0.25, "mean_absolute_difference_as_percent_of_the_mean_size": 1.4, "mean_absolute_difference_in_changes_between_members_as_percent_of_their_mean_size": 5.5}, "HSE06 against r²SCAN": {"on_each_member's_sign": {"agree": 2, "disagree": 0}, "on_each_pair's_order": {"agree": 1, "disagree": 0}, "mean_difference": 1.65, "mean_absolute_difference_as_percent_of_the_mean_size": 9.4, "mean_absolute_difference_in_changes_between_members_as_percent_of_their_mean_size": 9.1}}}, {"quantity": "the mean over a film of ¹H's isotropic coupling at an H that isn't a hydroxyl's at charge 0 (with a neutral H atom or a hole on O), in MHz", "methods_and_checks": ["Plane-wave PAW DFT in VASP 6.6.1, with the potentials In_d, Ga_d_GW, Zn, O and H, at 450 eV, in a periodic amorphous cell of about 72 metal atoms, made self-consistent at the one k-point (¼, ¼, ¼). Each run begins with a rough one in PBEsol, which in a charged cell gives a BRMIX warning, as it starts from neutral atoms. Every run is a single point at a structure that r²SCAN relaxed in our DFT code, in a cell that a learned potential had quenched. A defect's structure is a minimum from a search about one site. It needn't be the lowest there, nor its charge the stable one. The cell has one defect for about 100 O, and a uniform background cancels any charge. Its O are matched to the perfect film's by the least movement, which also names any vacant site, and a distance from the defect is from the nearest of that site and its H. r²SCAN and LAK are meta-GGAs, and HSE06 is a screened hybrid. A hyperfine coupling, as ESR or ENDOR sees it, is between the cell's one unpaired electron and a nucleus, with the atoms at rest, scalar relativity and no spin–orbit coupling. It has an isotropic (Fermi contact) part and a dipolar one, and its principal values include both. The core's polarisation is included for O, and left out for the metals. The nuclear g-factors are 5.586 for ¹H, −0.758 for ¹⁷O, 1.231 for ¹¹⁵In, 1.344 for ⁶⁹Ga and 0.350 for ⁶⁷Zn, from PySCF's table. An atom's spin is that within its own sphere, so the atoms' spins add up to less than one, and H's small sphere holds only about 37% of a neutral H atom's. The spread is the share of the atoms over which the spin lies, by the participation ratio of their spins' sizes. The pattern's standard deviation is that in field of all the ESR lines together, resolved splittings included, from the couplings of all the cell's In, Ga and H, taken as those isotopes, over all directions, at a g of 2 and in a much greater field. It isn't one line's width, and where one nucleus gives most of it, ESR may see separate lines. In, Ga and Zn count as bonded to O within 2.65, 2.35 and 2.5 Å, and to H within 2.45, 2.2 and 2.25, and H to O within 1.3. Such a form is almost never the stable one, and many sites have none. Of about 2,100, 99% lay over the mean of the two neighbouring charges in HSE06, and a neutral H atom by 1.7 to 3.2 eV. In eight small radicals in r²SCAN, each element's largest principal values were on average within 3% of those of PySCF with all electrons. In another, whose spin lies in a p orbital of O, r²SCAN's isotropic part there was 50% too large, and HSE06's 4%. At a Zn with spin in its d shell, the core's term that is left out can exceed the isotropic coupling. In six defects' cells in r²SCAN, four k-points moved the largest isotropic coupling by at most 3%, though in three the gap closed, so a larger cell, which wasn't tried, might not hold the electron so. LAK's and HSE06's values are at r²SCAN's structure, and would differ at their own. No second code has repeated a film. Against the largest principal values at ten nuclei, of interstitial Zn in ZnSe, H in CaF₂, muonium in MgO and the radicals ZnH, GaO and InO, HSE06's median miss was 5%, with eight within 30%, which passes our bars of 15% and three quarters. r²SCAN's was 5%, and LAK's 6%. But the only Ga and In among them, in GaO and InO, were 46 and 68% too small in HSE06, 30 and 44% in r²SCAN, and 10 and 12% in LAK. We found no measured coupling of a vacancy, or in a film. Sites with no such form, which can be most of them, give no value. Two sites that lead to one form count once, and a quantity is over those that have it in all its methods. The methods share their atoms, so they can agree on a difference that is only the sample's scatter."], "members": [{"member": "In:Ga:Zn = 1:3:2, cooled at 10 K/ps", "note": "Over 9 values, with a standard error of about 94. In 5, the form relaxes to another structure in HSE06, and ionises.", "r²SCAN": 896.0, "LAK": 887.0, "HSE06": 970.0}, {"member": "In:Ga:Zn = 1:3:6, cooled at 10 K/ps", "note": "Over 11 values, with a standard error of about 74. In 7, the form relaxes to another structure in HSE06, and ionises. In 3, the form relaxes to another structure in HSE06.", "r²SCAN": 747.0, "LAK": 733.0, "HSE06": 850.0}], "agreement": {"margin": 133.0, "all methods": {"on_each_member's_sign": {"agree": 2, "disagree": 0}, "on_each_pair's_order": {"agree": 0, "disagree": 0, "too_close_to_tell": 1}}, "LAK against r²SCAN": {"on_each_member's_sign": {"agree": 2, "disagree": 0}, "on_each_pair's_order": {"agree": 1, "disagree": 0}, "mean_difference": -11.5, "mean_absolute_difference_as_percent_of_the_mean_size": 1.4, "mean_absolute_difference_in_changes_between_members_as_percent_of_their_mean_size": 3.4}, "HSE06 against r²SCAN": {"on_each_member's_sign": {"agree": 2, "disagree": 0}, "on_each_pair's_order": {"agree": 0, "disagree": 0, "too_close_to_tell": 1}, "mean_difference": 88.5, "mean_absolute_difference_as_percent_of_the_mean_size": 10.8, "mean_absolute_difference_in_changes_between_members_as_percent_of_their_mean_size": 19.5}}}, {"quantity": "the mean over a film of ⁶⁷Zn's isotropic coupling at the metal with the most spin at charge 0 (with a neutral H atom or a hole on O), in MHz", "methods_and_checks": ["Plane-wave PAW DFT in VASP 6.6.1, with the potentials In_d, Ga_d_GW, Zn, O and H, at 450 eV, in a periodic amorphous cell of about 72 metal atoms, made self-consistent at the one k-point (¼, ¼, ¼). Each run begins with a rough one in PBEsol, which in a charged cell gives a BRMIX warning, as it starts from neutral atoms. Every run is a single point at a structure that r²SCAN relaxed in our DFT code, in a cell that a learned potential had quenched. A defect's structure is a minimum from a search about one site. It needn't be the lowest there, nor its charge the stable one. The cell has one defect for about 100 O, and a uniform background cancels any charge. Its O are matched to the perfect film's by the least movement, which also names any vacant site, and a distance from the defect is from the nearest of that site and its H. r²SCAN and LAK are meta-GGAs, and HSE06 is a screened hybrid. A hyperfine coupling, as ESR or ENDOR sees it, is between the cell's one unpaired electron and a nucleus, with the atoms at rest, scalar relativity and no spin–orbit coupling. It has an isotropic (Fermi contact) part and a dipolar one, and its principal values include both. The core's polarisation is included for O, and left out for the metals. The nuclear g-factors are 5.586 for ¹H, −0.758 for ¹⁷O, 1.231 for ¹¹⁵In, 1.344 for ⁶⁹Ga and 0.350 for ⁶⁷Zn, from PySCF's table. An atom's spin is that within its own sphere, so the atoms' spins add up to less than one, and H's small sphere holds only about 37% of a neutral H atom's. The spread is the share of the atoms over which the spin lies, by the participation ratio of their spins' sizes. The pattern's standard deviation is that in field of all the ESR lines together, resolved splittings included, from the couplings of all the cell's In, Ga and H, taken as those isotopes, over all directions, at a g of 2 and in a much greater field. It isn't one line's width, and where one nucleus gives most of it, ESR may see separate lines. In, Ga and Zn count as bonded to O within 2.65, 2.35 and 2.5 Å, and to H within 2.45, 2.2 and 2.25, and H to O within 1.3. Such a form is almost never the stable one, and many sites have none. Of about 2,100, 99% lay over the mean of the two neighbouring charges in HSE06, and a neutral H atom by 1.7 to 3.2 eV. In eight small radicals in r²SCAN, each element's largest principal values were on average within 3% of those of PySCF with all electrons. In another, whose spin lies in a p orbital of O, r²SCAN's isotropic part there was 50% too large, and HSE06's 4%. At a Zn with spin in its d shell, the core's term that is left out can exceed the isotropic coupling. In six defects' cells in r²SCAN, four k-points moved the largest isotropic coupling by at most 3%, though in three the gap closed, so a larger cell, which wasn't tried, might not hold the electron so. LAK's and HSE06's values are at r²SCAN's structure, and would differ at their own. No second code has repeated a film. Against the largest principal values at ten nuclei, of interstitial Zn in ZnSe, H in CaF₂, muonium in MgO and the radicals ZnH, GaO and InO, HSE06's median miss was 5%, with eight within 30%, which passes our bars of 15% and three quarters. r²SCAN's was 5%, and LAK's 6%. But the only Ga and In among them, in GaO and InO, were 46 and 68% too small in HSE06, 30 and 44% in r²SCAN, and 10 and 12% in LAK. We found no measured coupling of a vacancy, or in a film. Sites with no such form, which can be most of them, give no value. Two sites that lead to one form count once, and a quantity is over those that have it in all its methods. The methods share their atoms, so they can agree on a difference that is only the sample's scatter."], "members": [{"member": "In:Ga:Zn = 1:3:2, cooled at 10 K/ps", "note": "Over 8 values, with a standard error of about 9. In 5, the form relaxes to another structure in HSE06, and ionises.", "r²SCAN": -26.0, "LAK": -27.0, "HSE06": -24.0}, {"member": "In:Ga:Zn = 1:3:6, cooled at 10 K/ps", "note": "Over 10 values, with a standard error of about 5. In 7, the form relaxes to another structure in HSE06, and ionises. In 3, the form relaxes to another structure in HSE06.", "r²SCAN": -44.0, "LAK": -45.0, "HSE06": -47.0}], "agreement": {"margin": 13.0, "all methods": {"on_each_member's_sign": {"agree": 2, "disagree": 0}, "on_each_pair's_order": {"agree": 1, "disagree": 0}}, "LAK against r²SCAN": {"on_each_member's_sign": {"agree": 2, "disagree": 0}, "on_each_pair's_order": {"agree": 1, "disagree": 0}, "mean_difference": -1.0, "mean_absolute_difference_as_percent_of_the_mean_size": 2.9, "mean_absolute_difference_in_changes_between_members_as_percent_of_their_mean_size": 0.0}, "HSE06 against r²SCAN": {"on_each_member's_sign": {"agree": 2, "disagree": 0}, "on_each_pair's_order": {"agree": 1, "disagree": 0}, "mean_difference": -0.5, "mean_absolute_difference_as_percent_of_the_mean_size": 7.1, "mean_absolute_difference_in_changes_between_members_as_percent_of_their_mean_size": 27.8}}}]}